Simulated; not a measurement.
{"material": "amorphous Si₉₁Mg₉ oxynitride with 60% N", "family": "silicate glasses and oxynitrides", "design": {"base": "Si", "second": "Mg", "second_percent": 9, "third": null, "third_percent": 0, "fourth": null, "fourth_percent": 0, "nitrogen": 60}, "nominal_atomic_percent": {"Mg": 3.64, "N": 35.7, "O": 23.8, "Si": 36.85}, "method": "One cell of this glass, which learned potentials quenched from the melt and DFT then relaxed. One cell's values scatter about the glass's. Springs kept the hot anions from pairing. So fast a quench leaves more disorder than a real glass has, and the composition may really crystallise or unmix. VASP then calculated the cells in r²SCAN+rVV10 at one k-point, without spin. A cell counts as relaxed if no force is over 0.15 eV/Å. A learned potential proposes how the ions follow a strain or a field, and directions in which it slides are pinned. That can leave one cell's modulus a fifth too high. The moduli are Voigt's averages, an upper bound. Neighbours are counted within 1.32 times the cation's usual distance to its three nearest anions, and their means are over the cations. The mean bond length averages each kind of bond's median. The formation energy is from the elements' crystals and molecules, whose runs had their own cutoff and k-meshes, with no correction. The electrons' responses are plain r²SCAN's. The spectrum is of independent electrons on a finer mesh, with the empty bands raised by HSE06's shift. Tauc's line is fitted where α is 30,000 to 200,000 per cm, and no gap is given where it ends well below the cells' lowest transitions. The index is at 633 nm, from ε∞ in a finite field, with that spectrum's dispersion.", "check_against_measurements": {"summary": "Against measurements on dense films and bulk glasses of oxides and oxynitrides, this method's mean error, and its root-mean-square error in a change, were: density 1% low and 5% (45 cases); Young's modulus 18% low and 21% (29 cases); index 1% high and 3% (34 cases); dielectric constant κ 3% low and 37% (76 cases); Tauc gap 13% low and 23% (31 cases, and 1 with no value). Over amorphous materials of all sorts, they were 1% high and 2% for 50 bond lengths, and 1% high and 13% for 53 coordination numbers. No formation energy or thermal conductivity was compared.", "properties": {"density": {"bar": "met", "least_change_taken_as_resolved": "12%"}, "Young's modulus": {"bar": "missed, with an error in a change of 21% (23% among films), against a bar of 11% and 64% for predicting no change", "least_change_taken_as_resolved": "26%"}, "refractive index": {"bar": "missed, with an error in a change of 4.1% among films, against a bar of 3.5% and 19% for predicting no change", "least_change_taken_as_resolved": "7%"}, "dielectric constant κ": {"bar": "missed, with an error in a change of 37% (45% among films), against a bar of 15% and 90% for predicting no change", "least_change_taken_as_resolved": "57%"}, "Tauc gap": {"bar": "missed, with an error in a change of 23%, against a bar of 9% and 39% for predicting no change", "least_change_taken_as_resolved": "26%"}, "mean bond length": {"bar": "missed, with an error in a change of 2.7% among films, against a bar of 2% and 22% for predicting no change", "least_change_taken_as_resolved": "4%"}, "mean coordination number": {"bar": "missed, with an error in a change of 13% (15% among films), against a bar of 10% and 69% for predicting no change", "least_change_taken_as_resolved": "17%"}}}, "atoms_in_the_cell": {"Mg": 4, "N": 36, "O": 24, "Si": 37}, "density_g_per_cm3": 2.857, "youngs_modulus_gpa": 172.905, "mean_coordination": 4.073, "mean_bond_length_angstrom": 1.752, "formation_energy_ev_per_atom": -1.724, "bulk_modulus_gpa": 120.066, "shear_modulus_gpa": 68.614, "failures": [], "structure_from_the_learned_potential": {"cubic_cell_side_angstrom": 10.566, "positions_angstrom": {"Mg": [[0.614, 4.625, 9.331], [1.132, 8.947, 3.56], [1.708, 0.564, 1.375], [6.658, 2.621, 8.297]], "N": [[1.746, 4.797, 1.461], [4.619, 6.201, 8.005], [4.625, 3.606, 1.24], [4.678, 6.577, 5.289], [3.478, 6.18, 2.748], [4.618, 5.762, 0.24], [3.066, 8.543, 4.201], [4.654, 9.776, 9.131], [8.364, 2.986, 6.663], [0.091, 2.132, 5.048], [10.52, 1.429, 7.815], [8.947, 9.215, 3.568], [7.241, 2.657, 3.752], [8.282, 2.347, 9.513], [9.006, 7.839, 9.719], [8.429, 10.328, 8.315], [4.773, 1.675, 8.125], [9.453, 4.435, 2.77], [7.353, 4.136, 1.026], [6.48, 4.431, 9.222], [2.38, 10.558, 8.714], [7.929, 9.59, 1.062], [10.559, 6.515, 7.628], [5.83, 1.761, 5.556], [1.461, 0.567, 3.516], [3.381, 7.85, 9.931], [0.306, 9.159, 8.06], [8.212, 0.586, 5.47], [0.253, 8.094, 5.337], [6.6, 5.202, 3.517], [2.365, 5.319, 6.287], [2.682, 8.098, 7.044], [8.545, 6.765, 4.178], [9.197, 0.93, 2.686], [1.636, 10.467, 6.09], [3.404, 1.21, 0.332]], "O": [[6.26, 4.771, 6.426], [10.033, 0.09, 10.089], [7.553, 6.506, 7.812], [6.07, 1.267, 0.977], [4.473, 1.62, 2.968], [9.129, 5.147, 9.341], [0.366, 9.459, 1.683], [5.197, 9.38, 1.233], [7.729, 6.965, 1.602], [5.812, 7.748, 3.299], [8.272, 8.603, 6.172], [1.897, 4.282, 3.964], [2.653, 2.42, 5.633], [4.131, 10.364, 5.922], [10.09, 3.717, 0.228], [6.326, 7.847, 10.127], [2.333, 5.364, 9.246], [6.257, 10.116, 6.976], [0.66, 2.428, 2.104], [0.336, 3.863, 7.368], [0.586, 6.495, 3.23], [10.302, 5.099, 5.283], [6.604, 0.15, 3.243], [4.411, 4.034, 4.743]], "Si": [[5.8, 1.672, 3.867], [3.609, 6.518, 6.647], [6.459, 10.361, 1.541], [1.622, 1.254, 5.081], [0.218, 3.916, 1.662], [3.869, 0.772, 9.282], [8.4, 3.861, 10.191], [2.926, 9.352, 5.677], [4.238, 7.382, 3.816], [7.671, 4.014, 2.734], [9.577, 9.347, 9.132], [3.655, 6.207, 9.473], [6.227, 5.521, 7.907], [9.819, 5.698, 3.874], [3.157, 9.018, 8.673], [5.15, 0.726, 6.767], [9.199, 8.174, 4.9], [0.688, 7.974, 6.94], [3.582, 4.999, 1.389], [5.597, 5.129, 4.977], [1.909, 5.588, 2.982], [5.804, 4.476, 0.237], [0.638, 5.267, 6.594], [4.917, 8.651, 10.342], [4.552, 1.914, 1.315], [7.532, 2.212, 5.478], [9.417, 9.878, 1.997], [9.246, 1.14, 8.992], [7.823, 10.044, 6.767], [7.735, 8.008, 0.342], [10.013, 2.597, 6.621], [1.05, 0.125, 7.682], [8.242, 0.141, 3.885], [2.868, 3.974, 5.223], [0.056, 1.578, 3.39], [9.006, 6.539, 8.533], [7.144, 6.8, 3.133]]}}, "structure_relaxed_by_dft": {"cubic_cell_side_angstrom": 10.558, "positions_angstrom": {"Mg": [[0.607, 4.588, 9.32], [1.137, 8.944, 3.554], [1.705, 0.561, 1.365], [6.662, 2.638, 8.263]], "N": [[1.741, 4.796, 1.459], [4.614, 6.195, 8.001], [4.635, 3.598, 1.248], [4.678, 6.577, 5.283], [3.472, 6.187, 2.737], [4.604, 5.743, 0.231], [3.069, 8.545, 4.2], [4.655, 9.782, 9.131], [8.35, 2.983, 6.66], [0.091, 2.133, 5.042], [10.508, 1.429, 7.81], [8.927, 9.199, 3.563], [7.227, 2.651, 3.743], [8.264, 2.345, 9.496], [9.01, 7.828, 9.722], [8.435, 10.309, 8.31], [4.778, 1.691, 8.124], [9.452, 4.42, 2.769], [7.348, 4.138, 1.021], [6.49, 4.436, 9.218], [2.387, 0.007, 8.708], [7.92, 9.583, 1.054], [10.551, 6.517, 7.619], [5.821, 1.76, 5.55], [1.456, 0.564, 3.515], [3.376, 7.848, 9.923], [0.328, 9.148, 8.073], [8.206, 0.582, 5.472], [0.256, 8.095, 5.333], [6.595, 5.195, 3.512], [2.369, 5.314, 6.276], [2.683, 8.092, 7.038], [8.539, 6.75, 4.178], [9.185, 0.927, 2.689], [1.628, 10.458, 6.086], [3.397, 1.22, 0.332]], "O": [[6.251, 4.763, 6.424], [10.028, 0.096, 10.094], [7.548, 6.508, 7.809], [6.062, 1.267, 0.982], [4.452, 1.603, 2.973], [9.125, 5.136, 9.32], [0.369, 9.439, 1.683], [5.183, 9.371, 1.236], [7.736, 6.96, 1.602], [5.812, 7.743, 3.296], [8.267, 8.593, 6.168], [1.903, 4.276, 3.952], [2.654, 2.418, 5.631], [4.123, 10.359, 5.926], [10.077, 3.701, 0.219], [6.318, 7.829, 10.12], [2.312, 5.374, 9.227], [6.252, 10.121, 6.98], [0.663, 2.412, 2.082], [0.336, 3.861, 7.372], [0.583, 6.494, 3.235], [10.297, 5.086, 5.289], [6.59, 0.146, 3.238], [4.413, 4.031, 4.731]], "Si": [[5.783, 1.677, 3.866], [3.611, 6.512, 6.639], [6.452, 10.349, 1.537], [1.619, 1.253, 5.075], [0.218, 3.907, 1.652], [3.872, 0.788, 9.277], [8.379, 3.862, 10.17], [2.92, 9.347, 5.675], [4.236, 7.382, 3.809], [7.663, 4.007, 2.726], [9.582, 9.336, 9.134], [3.644, 6.204, 9.464], [6.221, 5.524, 7.902], [9.811, 5.683, 3.878], [3.154, 9.02, 8.671], [5.142, 0.737, 6.764], [9.191, 8.161, 4.894], [0.69, 7.976, 6.936], [3.58, 4.987, 1.393], [5.598, 5.13, 4.969], [1.908, 5.592, 2.977], [5.802, 4.472, 0.239], [0.646, 5.266, 6.596], [4.912, 8.643, 10.331], [4.545, 1.913, 1.323], [7.522, 2.209, 5.469], [9.409, 9.866, 1.994], [9.234, 1.14, 8.99], [7.818, 10.033, 6.764], [7.729, 8.0, 0.343], [10.002, 2.595, 6.615], [1.056, 0.133, 7.682], [8.226, 0.134, 3.889], [2.87, 3.973, 5.216], [0.055, 1.577, 3.382], [9.007, 6.538, 8.523], [7.143, 6.792, 3.133]]}}, "run_times": ["melt and quench on the learned potential PET-MAD-S 1.6 (with VASP's single points, to correct its pressure), 6 runs (99 to 102 atoms): 6,723 to 10,275 s each on 4 vCPUs (AMD EPYC).", "r²SCAN+rVV10 relaxation in VASP, 6 runs (99 to 102 atoms): 279 to 562 s each on 16 vCPUs (AMD EPYC).", "r²SCAN response to a field in VASP, 4 runs (99 to 101 atoms): 363 to 1,032 s each on 16 vCPUs (AMD EPYC, Intel Xeon).", "r²SCAN+rVV10 force constants in VASP, 4 runs (99 to 101 atoms): 396 to 660 s each on 16 vCPUs (AMD EPYC, Intel Xeon).", "r²SCAN+rVV10 elastic constants in VASP, 6 runs (99 to 102 atoms): 526 to 749 s each on 16 vCPUs (AMD EPYC, Intel Xeon).", "HSE06 levels in VASP, 4 runs (99 to 101 atoms): 87 to 167 s each on 16 vCPUs (AMD EPYC, Intel Xeon).", "r²SCAN optical spectrum in VASP, 4 runs (99 to 101 atoms): 333 to 363 s each on 16 vCPUs (AMD EPYC, Intel Xeon)."]}